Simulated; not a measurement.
{"reaction": "CuEt → CuH + C2H4", "what": "β-Hydride elimination from Et in ethylcopper, in the gas", "ligands": {"Et": "ethyl"}, "about": "Each species is calculated as one uncharged molecule in vacuum, in its lowest form found, whatever its form in a real solid, liquid or vapour. Molecules are chosen to fill series, and some have never been made.", "series": ["β-Hydride elimination from Et in MEt, in the gas", "β-Hydride elimination from X in CuX, in the gas"], "method": {"program": "The DFT code, in Gaussian basis sets, with all electrons and scalar relativity (X2C).", "structures": "Shapes, conformers and spins were searched with the learned potential OrbMol-v2. The lowest few of each spin were then relaxed in PBE0-D3(BJ), which also gave the harmonic vibrations. That used x2c-TZVPPall on C and H, and the energies' basis on other atoms.", "energies": "Single points on those structures, each with a search for lower electronic states, in x2c-TZVPPall (quadruple zeta from K on) with added diffuse functions, and with no counterpoise correction. Open shells are unrestricted, and so is a singlet where that lowers it. Each species has the spin that is lowest in ωB97M-V, which is the main method. ωB97M(2) is a double hybrid. Its second-order term can fail badly for a partly filled d shell, above all in the first row.", "CCSD(T)": "On restricted Hartree–Fock orbitals, in x2c-TZVPPall, plus MP2's change on going to x2c-QZVPPall with added diffuse functions. Hf to Hg instead have cc-pwCVTZ-PP and cc-pwCVQZ-PP, with core potentials. The valence is correlated, with any shells just under it, and the rest is frozen. It isn't extrapolated to a complete basis.", "thermal_terms": "An ideal gas at 1 bar, of rigid rotors with PBE0-D3(BJ)'s unscaled harmonic vibrations. The entropy of modes under about 100 cm⁻¹ is damped by Grimme's formula. Only one conformer counts, so entropies and free energies of floppy molecules are rough. All the methods share these terms, and the spin–orbit shift.", "charges_and_bond_orders": "Intrinsic charges and spin populations come from the DFT code's own form of intrinsic atomic orbitals, and bond orders are Wiberg–Mayer indices in similar orbitals.", "spin_orbit_coupling": "Only degenerate radicals' first-order lowering is counted, from their PBE0 orbitals, or for a free atom from the DFT code's built-in PBE atom."}, "check_against_measurements": "This kind of step is unchecked, as the check had no such case. On 16 measured enthalpies of reductive elimination (of H2, CH4, SiH4 or a halogen, mostly from groups 13 and 14), ωB97M-V is off by a mean of 11 kJ/mol (3.7%), and passes the marks that were set beforehand.", "check_of_the_search": "Of 139 random reactions that were searched again, with 2.5 times the effort and other random starts, 0 of 263 species and 2 of 32 saddles came out over 4 kJ/mol lower. The largest fall in a barrier was 41 kJ/mol (13%). The reaction enthalpies moved by a mean of 0.1 kJ/mol (0.04%). That leaves out 1 whose repeat hadn't ended.", "products_less_reactants": {"enthalpy_at_298_K_kJ_per_mol": {"ωB97M-V": 95.9, "PBE0-D3(BJ)": 115.7, "r²SCAN-D4": 116.9, "ωB97M(2)": 107.5, "CCSD(T)": 103.4}, "agreement": "The 5 values agree on its sign. They span 21 kJ/mol, or 22% of ωB97M-V's.", "its_parts_kJ_per_mol": {"ωB97M-V electronic energy": 112.9, "spin–orbit shift": 0.0, "PBE0-D3(BJ) zero-point energy": -22.0, "heating to 298 K": 5.1}, "PBE0-D3(BJ)_entropy_at_298_K_J_per_mol_K": 127, "ωB97M-V_Gibbs_energy_at_1_bar_kJ_per_mol": {"298 K": 58, "500 K": 32, "700 K": 6}, "D3(BJ)_dispersion's_part_of_PBE0's_value_kJ_per_mol": 5.2}, "barrier": {"path": "One step, in the reactant's spin, in which a hydrogen moves from the ligand's β carbon to the centre, through a four-membered ring. No other mechanism was searched, and one may be faster.", "search": "It's the lowest found in 16 tries with the learned potential OrbMol-v2, refined in PBE0-D3(BJ). It was followed downhill to both sides in PBE0-D3(BJ) too.", "check_against_measurements": "This reaction counts as unchecked, as the check had too few cases like it. A check on 9 measured activation energies (of β-hydride elimination from alkyls of B, Al and Ga, and of the decay of SiH4, Si2H6 and GeH4) missed its marks, as only 5 gave a saddle in PBE0. With ωB97M-V added for such saddles, 9 of the same cases give one, and ωB97M-V is off by a mean of 10 kJ/mol (6.3%), and most on Si2H6, whose saddle lies under its products. Its changes between like molecules are 83% off, and too few are clear for a verdict.", "from_the_separate_reactants_to_the_saddle_without_tunnelling": {"enthalpy_at_298_K_kJ_per_mol": {"ωB97M-V": 169.2, "PBE0-D3(BJ)": 175.3, "r²SCAN-D4": 167.3, "ωB97M(2)": 168.0, "CCSD(T)": 162.7}, "agreement": "The 5 values agree on its sign. They span 13 kJ/mol, or 7% of ωB97M-V's.", "its_parts_kJ_per_mol": {"ωB97M-V electronic energy": 185.5, "spin–orbit shift": 0.0, "PBE0-D3(BJ) zero-point energy": -15.0, "heating to 298 K": -1.2}, "PBE0-D3(BJ)_entropy_at_298_K_J_per_mol_K": -11, "ωB97M-V_Gibbs_energy_at_1_bar_kJ_per_mol": {"298 K": 172, "500 K": 175, "700 K": 177}, "D3(BJ)_dispersion's_part_of_PBE0's_value_kJ_per_mol": -0.4}, "saddle_in_PBE0-D3(BJ)": {"imaginary_wavenumber_cm⁻¹": 1146, "breaking": [{"bond": "C–H", "length_Å": 1.581, "order": 0.52}, {"bond": "Cu–C", "length_Å": 1.951, "order": 0.4}], "forming": [{"bond": "Cu–H", "length_Å": 1.603, "order": 0.18}], "moving_hydrogen's_intrinsic_charge_e": -0.3, "centre's_intrinsic_charge_e": 0.82, "atoms_Å": "Cu 0.000 0.000 0.000; C -1.844 0.374 0.557; C -1.456 -1.028 0.795; H -1.986 1.021 1.417; H -0.808 1.382 -0.083; H -2.570 0.580 -0.223; H -1.927 -1.772 0.165; H -1.334 -1.325 1.830"}}, "rates": {"method": "Transition-state theory for this one path, with no tunnelling or recrossing. It's capped where the step or its reverse would outrun the collisions of hard spheres 5 Å across. It's the forward rate alone, in the high-pressure limit, so a small molecule at a reactor's pressure can be far slower, and a surface far faster. The rates aren't checked against measurements, and an error of 10 kJ/mol changes one 8-fold at 300 °C. The methods share their entropies, whose error can be tenfold too, and isn't in the spread.", "200 °C": {"log10_of_the_rate_per_s": {"ωB97M-V": -6.3, "PBE0-D3(BJ)": -6.9, "r²SCAN-D4": -6.0, "ωB97M(2)": -6.1, "CCSD(T)": -5.5}, "spread_across_methods_in_powers_of_ten": 1.4, "in_ωB97M-V": {"set_by": "the saddle", "ΔH_kJ_per_mol": 169, "log10_of_the_prefactor_of_exp(−ΔH/RT)_per_s": 12.4}}, "300 °C": {"log10_of_the_rate_per_s": {"ωB97M-V": -2.9, "PBE0-D3(BJ)": -3.5, "r²SCAN-D4": -2.7, "ωB97M(2)": -2.8, "CCSD(T)": -2.3}, "spread_across_methods_in_powers_of_ten": 1.2, "in_ωB97M-V": {"set_by": "the saddle", "ΔH_kJ_per_mol": 169, "log10_of_the_prefactor_of_exp(−ΔH/RT)_per_s": 12.5}}, "400 °C": {"log10_of_the_rate_per_s": {"ωB97M-V": -0.5, "PBE0-D3(BJ)": -1.0, "r²SCAN-D4": -0.4, "ωB97M(2)": -0.5, "CCSD(T)": 0.0}, "spread_across_methods_in_powers_of_ten": 1.0, "in_ωB97M-V": {"set_by": "the saddle", "ΔH_kJ_per_mol": 169, "log10_of_the_prefactor_of_exp(−ΔH/RT)_per_s": 12.6}}}, "species": [{"species": "CuEt", "name": "ethylcopper", "formula": "C2H5Cu", "spin": "singlet", "spins_tried": ["singlet", "triplet"], "starts_relaxed": {"by the learned potential": 22, "by DFT, until clearly higher": 11}, "in_PBE0-D3(BJ)": {"bonds_to_the_centre": [{"ligand": "Et", "count": 1, "distances_Å": {"Cu–C": 1.891}, "bond_order": 0.92, "relaxed_force_constant_N_per_m": 203, "ligand's_intrinsic_charge_e": -0.29}], "centre's_charge_e": {"intrinsic": 0.29, "Bader": 0.21}, "dipole_moment_D": 1.48, "highest_filled_level_eV": -6.01, "orbital_gap_eV": 4.31, "zero_point_energy_kJ_per_mol": 167.9, "entropy_at_298_K_J_per_mol_K": 288, "strongest_harmonic_infrared_bands_[cm⁻¹,km/mol]": [[616, 34], [1158, 108], [3011, 49], [3087, 20], [3124, 26]], "atoms_Å": "Cu 0.000 0.000 0.000; C -2.582 1.270 -0.178; C -1.889 -0.074 -0.037; H -2.347 1.943 0.648; H -2.305 1.780 -1.102; H -3.672 1.146 -0.193; H -2.133 -0.743 -0.867; H -2.174 -0.579 0.891"}}, {"species": "CuH", "name": "copper monohydride", "formula": "HCu", "spin": "singlet", "spins_tried": ["singlet", "triplet"], "starts_relaxed": {"by the learned potential": 14, "by DFT, until clearly higher": 2}, "in_PBE0-D3(BJ)": {"bonds_to_the_centre": [{"ligand": "H", "count": 1, "distances_Å": {"Cu–H": 1.461}, "bond_order": 0.94, "relaxed_force_constant_N_per_m": 223, "ligand's_intrinsic_charge_e": -0.25}], "centre's_charge_e": {"intrinsic": 0.25, "Bader": 0.21}, "dipole_moment_D": 2.61, "highest_filled_level_eV": -6.66, "orbital_gap_eV": 4.7, "zero_point_energy_kJ_per_mol": 11.7, "entropy_at_298_K_J_per_mol_K": 196, "strongest_harmonic_infrared_bands_[cm⁻¹,km/mol]": [[1954, 57]], "atoms_Å": "Cu 0.000 0.000 0.000; H -1.442 0.007 -0.235"}}, {"species": "C2H4", "name": "ethylene", "formula": "C2H4", "smiles": "C=C", "spin": "singlet"}], "run_times": ["search over shapes, conformers and spins, with the learned potential OrbMol-v2, 3 runs (2 to 8 atoms): 13 to 20 s each on 4 vCPUs (AMD EPYC).", "PBE0-D3(BJ) relaxations and vibrations, in the DFT code, 3 runs (2 to 8 atoms): 10 to 341 s each on 4 vCPUs (AMD EPYC).", "single points in four functionals, with PBE0's charges and bond orders, in the DFT code, 4 runs (2 to 8 atoms): 17 to 252 s each on 4 vCPUs (AMD EPYC).", "CCSD(T) in a triple-zeta basis, and MP2 in a quadruple-zeta one, in the DFT code, 2 runs (8 atoms): 36 s each on 8 vCPUs (AMD EPYC).", "CCSD(T) in a triple-zeta basis, and MP2 in a quadruple-zeta one, in the DFT code, 2 runs (2 to 6 atoms): 5 to 7 s each on 4 vCPUs (AMD EPYC).", "search for the saddle point, with the learned potential OrbMol-v2 (8 atoms): 79 s on 4 vCPUs (AMD EPYC).", "PBE0-D3(BJ) saddle search and vibrations, in the DFT code (8 atoms): 211 s on 4 vCPUs (AMD EPYC)."]}